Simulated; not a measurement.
{"formula": "CaP4O11", "space_group": "P2_1/c", "property": "band gap", "method": {"name": "HSE06, without phonons or spin–orbit coupling, but for the values that name the coupling", "program": "dft"}, "notes": ["Coordinates of k are in the reciprocal axes of the conventional cell."], "values": {"band_gap_eV": 7.42, "gap_type": "indirect, but nearly direct", "valence_top_at": "zone-boundary point k = (0.5, 0.5, −0.5)", "conduction_bottom_at": "Γ", "least_direct_gap_eV": 7.44, "least_direct_gap_at": "Γ", "band_gap_with_spin_orbit_eV": 7.42}, "structure": {"cell": {"a": 8.617, "b": 12.723, "c": 12.157, "beta": 133.01}, "sites": [["Ca", "4e", 0.0057, 0.0282, 0.2358], ["P", "4e", 0.0019, 0.7128, 0.9073], ["P", "4e", 0.3471, 0.1565, 0.604], ["P", "4e", 0.3478, 0.667, 0.2289], ["P", "4e", 0.3581, 0.504, 0.6699], ["O", "4e", 0.0027, 0.6049, 0.864], ["O", "4e", 0.0277, 0.1939, 0.1759], ["O", "4e", 0.1692, 0.2217, 0.575], ["O", "4e", 0.2195, 0.7338, 0.082], ["O", "4e", 0.2244, 0.6093, 0.2505], ["O", "4e", 0.23, 0.5295, 0.7058], ["O", "4e", 0.2706, 0.0127, 0.0166], ["O", "4e", 0.2839, 0.0933, 0.4792], ["O", "4e", 0.4574, 0.0945, 0.7532], ["O", "4e", 0.4979, 0.5987, 0.2276], ["O", "4e", 0.4921, 0.7464, 0.8552]], "relaxed_in": "r²SCAN", "starting_structure": "a calculated one from the Materials Project"}, "ground_state": {"method": "r²SCAN", "program": "dft", "energy_above_hull_meV_per_atom": 0, "band_gap_eV": 6.28, "magnetic_order": "none"}, "notes_on_the_results": {"notes": ["Spin–orbit coupling doesn't change the gap in r²SCAN on this structure, and so is taken not to change HSE06's."], "on_the_method": {"known_error": "In our tests on 19 crystals other than halides to which it gave over 6 eV, HSE06 missed the measured gap, mostly an edge of absorption, by 0.65 eV on average, and was usually too narrow."}}, "run_times": {"this_property": ["HSE06 single point with band energies (64 atoms, 4 k-points, bands at 4 k-points): 46 s on 32 vCPUs (AMD EPYC).", "r²SCAN+SOC single point with band energies (64 atoms, 12 k-points, with a search for the band edges over many further k-points): 76 s on 16 vCPUs (AMD EPYC).", "Together these used 45 vCPU-minutes.", "Of these, the runs added for a study of the band edges with spin–orbit coupling (methods run: r²SCAN+SOC) used 20 vCPU-minutes.", "A calculation may also rest on runs that weren't added for it."]}}